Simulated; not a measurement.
{"step": "CH3CHC* → CH2CHC* + H*", "face": "Mo₅Si₃(110)", "about": "Part of a network of reactions for the thermal atomic layer deposition of Mo5Si3 on itself. The slab was cut from the crystal at rev-vdW-DF2's lattice (a = 9.661, c = 4.905 Å), and is 6.8 Å thick, with its lowest 39% of atoms held and Si outermost. In rev-vdW-DF2 it had the lowest surface energy of 18 endings of 3 low-index faces that aren't polar, each in its smallest cell, at chemical potentials midway between those of the film's equilibria with its two neighbouring solids. In rev-vdW-DF2's tests of this slab with Cl, CO and an adatom, a finer k-mesh than the energies' moved an energy of adsorption by up to 0.01 eV (0.7%), a wider cell (where the site was the same) by 0.010 eV (0.5%), and more held layers by 0.11 eV (5.8%), where the percentages are of those energies' mean size.", "method": "Plane-wave PAW DFT in our DFT code. rev-vdW-DF2 made the structures and vibrations, from starts that learned potentials proposed, and r²SCAN+rVV10, optB88-vdW and RPBE are single points on those structures. optB88-vdW is close kin to rev-vdW-DF2, so their agreement shows little, and RPBE has no dispersion, so it binds large fragments too weakly. A star marks what is adsorbed. Each fragment is alone in its cell on a clean face, where a film that grows is crowded and rough. Energies are electronic, with no zero-point energy unless they say so. The slab is Mo30Si24, with its lowest 21 atoms held, in a cell of 1.01 nm² by 25 Å, with a dipole correction. Its k-mesh is 2×2 shifted for structures and 3×3 for energies, which are extrapolated from a Gaussian smearing of 0.2 eV. Each energy had a search for lower electronic states. rev-vdW-DF2's also tested for a magnet, and the other methods have spin only where it found one. Wavenumbers are with the slab held still, so by the reduced mass the stretch of a bond to one of its atoms is too low, by up to about half where that atom is much the lighter. Reactants and products are each at their lowest found, and apart, from runs that aren't among those timed here. Atoms count as bonded within 1.22 times the sum of their covalent radii plus 0.1 Å, and hollows of different stacking aren't told apart.", "search": "The learned potential PET-MAD began 18 scans and 40 guesses with the bonds half made, and refined the lowest, which it also tried at 24 other places. Another learned potential climbed from 32 copies of the lowest tops. DFT tried 4 of the lowest paths, and a lower one may exist. Moves between sites and conformers are taken to be faster than the step. One calculator jumped between all these structures, which is the likely cause of any warning on its trajectory's energy.", "known_errors": ["Against 15 barriers of small molecules on Ru, Rh, Ir and NiAl, derived from measurements (three are those of functionals that match molecular beams, one of them RPBE), the mean absolute error was 0.41 eV (46% of the mean size) in rev-vdW-DF2, 0.50 (55%) in r²SCAN+rVV10, 0.35 (39%) in optB88-vdW and 0.16 (18%) in RPBE. On average rev-vdW-DF2 put the 7 from the gas 0.56 eV (77%) too low, the 5 splittings on the surface 0.29 eV (31%) too low and the 3 recombinations 0.28 eV (22%) too high. In rev-vdW-DF2, 29 differences between them of over 0.2 eV (0.87 on average) were 58% off, and 86% had the right sign. So rev-vdW-DF2 missed our pass mark (0.2 eV and 25%, with differences under 50% off and 85% right in sign). RPBE met it. Trends between faces are barely tested. No measured case had a halogen, a precursor or a large ligand, or was on Mo or a silicide.", "A random 162 steps were searched again on PET-MAD alone, about three times as hard and from another seed. In rev-vdW-DF2 its top was over 0.1 eV lower (about 14% of a typical barrier) in 24, and that much higher in 11. Only 10 of the lower ones were converged saddles that lead to the products, and those were at most 0.5 eV lower.", "As a test of the program alone, VASP made r²SCAN+rVV10 single points on the same structures for 1099 steps of smaller fragments without spin. Its barriers differed from our DFT code's by a mean 0.004 eV (0.6% of their mean size), and by at most 0.03."], "outcome": "The top is a saddle that was converged on DFT's forces, with a negative curvature along its mode. DFT relaxations from its two sides gave the structures before and after it. Those could stop at 0.05 eV/Å, so either may be a shelf and no true minimum.", "top_above_the_reactants_eV": {"rev-vdW-DF2": 1.15, "r²SCAN+rVV10": 1.22, "optB88-vdW": 1.14, "RPBE": 1.16, "range": "0.08 eV, 7% of their mean size (0.08 eV without RPBE)"}, "reaction_energy_eV": {"rev-vdW-DF2": -0.04, "r²SCAN+rVV10": -0.06, "optB88-vdW": 0.01, "RPBE": 0.11, "range": "0.17 eV, of values near zero (0.07 eV without RPBE)", "signs": "differ, but only by RPBE's"}, "rates": {"about": "By transition-state theory, at kT/h over the highest in free energy of the top and the two sides, with no tunnelling, diffusion or count of equivalent paths. Where two fragments meet, a constant is per site, and is to be multiplied by both coverages. The adsorbate's atoms vibrate harmonically on a rigid slab, with imaginary modes and those under 50 cm⁻¹ raised to that, which understates the entropy of what is loosely bound.", "°C": [200, 300, 400], "forward": {"rev-vdW-DF2_zero_point_change_to_the_top_eV": -0.17, "rev-vdW-DF2_prefactor_over_the_top_at_300_°C_per_s": "3.6e+12", "log10_rate_constant_per_s": {"rev-vdW-DF2": [2.1, 3.9, 5.3], "r²SCAN+rVV10": [1.3, 3.3, 4.8], "optB88-vdW": [2.1, 4.0, 5.3], "RPBE": [1.9, 3.8, 5.2], "range": [0.8, 0.7, 0.5], "range_without_RPBE": [0.8, 0.7, 0.5]}}, "backward": {"rev-vdW-DF2_zero_point_change_to_the_top_eV": -0.06, "rev-vdW-DF2_prefactor_over_the_top_at_300_°C_per_s": "3.1e+13", "log10_rate_constant_per_s": {"rev-vdW-DF2": [1.4, 3.6, 5.1], "r²SCAN+rVV10": [0.4, 2.8, 4.4], "optB88-vdW": [2.0, 4.1, 5.5], "RPBE": [2.8, 4.7, 6.1], "range": [2.4, 1.9, 1.7], "range_without_RPBE": [1.6, 1.3, 1.1]}}}, "in_rev-vdW-DF2": {"apart": {"CH3CHC*": "C to 2 Mo and 1 Si; C to 1 Mo", "CH2CHC*": "C to 2 Mo and 1 Si; C to 1 Mo; C to 1 Si", "H*": "H to 2 Mo"}, "along_the_path": {"before": {"eV_against_the_top_on_the_structures_mesh": -1.03, "parting_C4–H5_Å": 1.1, "bonded": "C to 2 Mo and 1 Si; C to 1 Mo"}, "top": {"eV_against_the_top_on_the_structures_mesh": 0.0, "parting_C4–H5_Å": 1.69, "bonded": "C to 2 Mo and 1 Si; H to 1 Si"}, "after": {"eV_against_the_top_on_the_structures_mesh": -0.35, "parting_C4–H5_Å": 3.56, "bonded": "C to 2 Mo and 1 Si; H to 1 Si"}}, "at_the_top": {"bonds_to_the_slab_Å": {"C1–Si(s)": [1.92], "C1–Mo(s)": [2.1, 2.24], "H5–Si(s)": [1.63]}, "own_bonds_Å": {"C1–C2": 1.42, "C2–H3": 1.1, "C2–C4": 1.39, "C4–H6": 1.09, "C4–H7": 1.09}, "bader_charge_e": -1.5, "bader_charges_e": {"C1": -1.16, "C2": 0.0, "H3": 0.03, "C4": -0.07, "H5": -0.36, "H6": 0.04, "H7": 0.03}, "work_function_eV": {"clean": 4.92, "with_it": 4.67}, "d_band_centre_of_the_bonded_atoms_when_clean_eV": -0.32, "largest_move_of_a_slab_atom_Å": 0.14, "wavenumbers_cm-1": "790i 112 215 266 311 354 394 565 661 786 887 964 1001 1158 1198 1286 1397 1497 2994 3027 3122", "structure_Å": "C1 0.00 0.00 0.37; C2 0.47 0.25 1.69; H3 1.08 -0.54 2.14; C4 0.38 1.46 2.37; H5 1.59 2.33 1.57; H6 0.78 1.54 3.38; H7 -0.37 2.20 2.08; Si(s) -1.11 1.06 -0.78; Mo(s) 1.71 0.30 -1.04; Mo(s) -0.22 -1.64 -0.92; Si(s) 2.15 2.70 0.09"}}, "run_times": ["a search for a fragment's poses with the learned potential PET-MAD (61 atoms): 520 s on 16 vCPUs (Intel Xeon).", "a search for a step's saddles with the learned potential PET-MAD (61 atoms): 716 s on 16 vCPUs (AMD EPYC).", "rev-vdW-DF2 search for a saddle and its ends in our DFT code, with the learned potential PET-MAD choosing the steps, 2 runs (61 atoms): 303 to 781 s each on 16 vCPUs (AMD EPYC).", "rev-vdW-DF2 relaxation of a slab in our DFT code (54 atoms): 20 s on 16 vCPUs (AMD EPYC).", "rev-vdW-DF2 single point on a slab in our DFT code, with a search for lower electronic states, 3 runs (54 to 61 atoms): 17 to 192 s each on 16 vCPUs (AMD EPYC, Intel Xeon).", "r²SCAN+rVV10 single point on a slab in our DFT code, with a search for lower electronic states, 2 runs (54 to 61 atoms): 51 to 151 s each on 16 vCPUs (AMD EPYC, Intel Xeon).", "optB88-vdW single point on a slab in our DFT code, with a search for lower electronic states, 2 runs (54 to 61 atoms): 35 to 41 s each on 16 vCPUs (AMD EPYC, Intel Xeon).", "RPBE single point on a slab in our DFT code, with a search for lower electronic states, 2 runs (54 to 61 atoms): 41 to 63 s each on 16 vCPUs (Intel Xeon).", "searches for saddles and their ends with a learned potential, and not DFT (61 atoms): 17 s on one shared H100.", "rev-vdW-DF2 force constants of an adsorbate by finite differences in our DFT code, 2 runs (61 atoms): 213 to 303 s each on 16 vCPUs (AMD EPYC, Intel Xeon)."]}